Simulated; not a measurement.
{"formula": "La2O2Se", "space_group": "P-3m1", "property": "point defect", "of": {"defect": "O vacancy"}, "method": {"name": "r²SCAN supercell at one k-point, searched from several starting structures in PBEsol, corrected for its size, and set against HSE06's band edges", "program": "VASP 6.6.1, with our DFT code for the band edges and the permittivity, and pydefect 0.10.1 for the correction", "known_error": "Seven anion vacancies' levels were 0.6 eV from measured ones on average; formation energies were 0.5 eV off for Schottky and Frenkel pairs, nearly all in halides, and a like calculation of neutral oxygen vacancies was 0.8 eV off."}, "notes": ["Charges from +2 to 0 were calculated, in a supercell of 50 atoms whose images lie 10.1 Å apart. There, at one mean-value k-point, away from Γ, VASP relaxed five defect structures with PBEsol, and then, with r²SCAN, the best at each charge that the defect held. A relaxation stops, often at its first step in the second functional, once it is predicted to gain under 4 meV more in the first or 8 meV in the second, and that gain is counted. One that runs out of steps may have up to 50 meV left. The size correction (after Kumagai and Oba) uses a static permittivity of 15.7 to 16.2 by axis.", "The remaining notes are on the crystal's structure and ground state.", "The gap in r²SCAN is typically 20 to 30% too narrow, by our tests."], "caution": "Some of these results are doubtful; see the notes after them.", "values": {"host_band_gap_eV": 3.38, "stable_charges": [2, 1, 0], "further_charges_may_be_stable": true, "transition_levels": [{"charges": "+2/+1", "above_valence_band_eV": 1.62, "below_conduction_band_eV": 1.76}, {"charges": "+1/0", "above_valence_band_eV": 2.63, "below_conduction_band_eV": 0.75}], "formation_energy_with_fermi_level_at_valence_band_top_eV": {"+2": -3.9, "+1": -2.28, "0": 0.36}, "formation_energy_with_fermi_level_in_mid_gap_eV": -0.58, "growth_for_these_energies": {"favours_the_defect": "most", "chemical_potentials_from_elements_at_0_K_eV": {"O": -6.23}, "in_equilibrium_with": ["elemental La", "solid LaSe from the Materials Project"]}, "opposite_growth": {"chemical_potentials_from_elements_at_0_K_eV": {"O": -1.89}, "in_equilibrium_with": ["solid La₂O₃ from the Materials Project", "solid La₄O₄Se₃ from the Materials Project"], "adds_to_formation_energy_eV": 4.34}, "unpaired_electrons": {"+2": 0, "+1": 1, "0": 0}, "capture_of_a_carrier": {"charge_before": 2, "captures": "electron", "zero_phonon_line_eV": 1.76, "relaxation_energy_eV": 0.6, "mean_phonon_energy_meV": 30, "huang_rhys_factor": 19.7, "classical_barrier_to_nonradiative_capture_eV": 0.56, "emission_peak_if_radiative_eV": 1.16, "emission_width_at_300_K_eV": 0.44}}, "structure": {"cell": {"a": 4.093, "c": 7.172}, "sites": [["La", "2d", "1/3", "2/3", 0.2885], ["O", "2d", "1/3", "2/3", 0.6236], ["Se", "1a", 0, 0, 0]], "relaxed_in": "r²SCAN", "starting_structure": "a measured one from the Crystallography Open Database"}, "ground_state": {"method": "r²SCAN", "program": "our DFT code", "energy_above_hull_meV_per_atom": 0, "magnetic_order": "none"}, "notes_on_the_results": {"notes": ["Aligned by the mean electrostatic potential, HSE06's valence-band top lies 0.31 eV below r²SCAN's, and its conduction-band bottom 0.30 eV above r²SCAN's, whose gap is 2.77 eV with the supercell's settings. Unless it is said below, a deep level stays put while those edges move, so its depth changes by that edge's shift.", "At a charge of +2, its 4 nearest La (at first 2.40 to 2.45 Å away) move about 0.25 Å outwards. At a charge of +1, with one unpaired electron and 82% of the atoms' spin on four La, its 4 nearest La (at first 2.40 to 2.45 Å away) move about 0.15 Å outwards. At a charge of 0, its 4 nearest La (at first 2.40 to 2.45 Å away) move about 0.1 Å outwards.", "At a charge of +2 the defect can capture an electron from the conduction-band bottom, which frees 1.76 eV. The atoms then move, by 2.8 amu^½ Å in mass-weighted distance, and give 0.60 eV to phonons, so the emission peaks at 1.16 eV. Of that relaxation, 0.27 eV is the correction for the cell's size, mostly for the ions' polarisation beyond it. The motion and its forces are only those within the cell. By the forces that set off that motion, the phonons' mean energy is 30 meV, and so the Huang–Rhys factor is 20. That makes the band 0.32 eV wide at half its height in the cold, and 0.44 eV at 300 K. The two states' parabolas cross 0.56 eV up, which is the classical barrier to capture without light. Any error in HSE06's gap passes into these energies. Stiff modes rule the phonons' mean energy, so the Huang–Rhys factor is a lower bound. In our tests in GaN, this method's emission peaks were 0.15 to 0.9 eV too low.", "Much of the conduction-band bottom lies on La, whose 4f levels r²SCAN misplaces, so the defect's levels are less sure than usual. No run was made at a negative charge, since the search stops where PBEsol shows no level of the defect's own for more electrons, so such a state isn't ruled out.", "O₂ is taken as no richer than at 1000 K and 1 bar, and all else is at 0 K. With the Fermi level less than 2.28 eV above the valence-band top its energy is below zero, so it would form until it had pushed the Fermi level back.", "HSE06 often makes so wide a gap too narrow, by a few tenths of an eV or, in the widest, by over 2 eV, so levels may lie further from one edge or both than is given, and one just inside the true gap may be missed. The edges' error also passes into the formation energies of charged states, and of those with a shallow or localised carrier."]}, "run_times": {"this_property": ["Our DFT code, r²SCAN single point (5 atoms, 144 k-points): 4 s on 4 vCPUs (Intel Xeon 6975P-C).", "Our DFT code, HSE06 single point (5 atoms, 144 k-points): 18 s on 16 vCPUs (AMD EPYC).", "Our DFT code, r²SCAN single point with band energies (5 atoms, 196 k-points, bands at 4 k-points): 6 s on 4 vCPUs (Intel Xeon Platinum 8375C).", "Our DFT code, r²SCAN DFPT Γ-point phonons, permittivity and Born charges with their ground state (5 atoms, 196 k-points, further k-points of its own for the field's response): 12 s on 16 vCPUs (AMD EPYC).", "pydefect, finite-size charge corrections, 7 runs: 2 to 3 s each on 4 vCPUs, summing to 15 s.", "Its runs, timed or not, include those on the perfect crystal, and any on an element, but not those behind its hull of competing phases."]}}